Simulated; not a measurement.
{"formula": "Mg3CdTe4", "space_group": "P-43m", "property": "a dopant's or impurity's charge states, levels and formation energy", "of": {"defect": "interstitial K"}, "series": ["Guests between the atoms in Mg3CdTe4 (P-43m)", "K between the atoms in different crystals"], "results": {"r²SCAN+rVV10": {"method": {"name": "r²SCAN+rVV10 supercell at one k-point, searched from several starting structures in PBEsol, corrected for its size, and set against HSE06's band edges, with the energies of the states that are stable or nearly so from a larger supercell of 96 atoms", "program": "VASP 6.6.1 for the supercells and the alignment of the band edges, and our DFT code for the host's permittivities, gap in HSE06 and competing phases, with our own scripts for the search, the relaxations and the size correction", "known_error": "As it's run here, against 10 measured levels of interstitials (all in Si or Ge), this method was 0.08 eV off on average, or 7% of the gap (18% at worst), where guessing mid-gap is 27% off. Any that it didn't find in the gap (2) count as at its edge. That passed our mark. The tests of the method as it's run here weren't blind: the calculation, and our rules for which values count, were refined after results on those cases had been seen, though nothing was fitted to them. Formation energies were checked only for 8 interstitial 3d metals in Si, and were 0.43 eV (16%) from measured ones on average, and mostly too low.", "formation_energies": "They are VASP's, all lowered by 0.02 eV, which is our DFT code's difference from it on single points at a charge of +1, each with its own elements. That is because VASP's PAW files here are lighter."}, "values": {"host_band_gap_in_HSE06_eV": 2.75, "stable_charges": [1], "further_charges_may_be_stable": true, "transition_levels": [], "formation_energy_with_fermi_level_at_valence_band_top_eV": {"+1": -0.04}, "formation_energy_with_fermi_level_in_mid_gap_eV": 1.33, "growth_for_these_energies": {"favours_the_defect": "most", "chemical_potentials_from_elements_at_0_K_eV": {"K": -1.57}, "in_equilibrium_with": ["elemental Cd", "solid CdTe from the Materials Project", "solid MgTe from the Materials Project", "solid K₂Mg₃Te₄ (structure by analogy)"]}}, "bader_charges": {"method": "Bader's partition of r²SCAN+rVV10's density in our DFT code, on VASP's structures and spins, in units of e. They are usually much smaller than formal charges.", "by_the_cell's_charge": {"+1": {"guest": 0.68, "nearest_neighbours": [{"element": "Mg", "count": 3, "mean_charge": 1.59}, {"element": "Cd", "count": 1, "mean_charge": 0.6, "in_the_perfect_crystal": 0.62}, {"element": "Te", "count": 6, "mean_charge": -1.36, "in_the_perfect_crystal": -1.36}]}, "−1": {"guest": 0.74, "nearest_neighbours": [{"element": "Mg", "count": 3, "mean_charge": 1.59}, {"element": "Cd", "count": 1, "mean_charge": -0.23, "in_the_perfect_crystal": 0.62}, {"element": "Te", "count": 6, "mean_charge": -1.45, "in_the_perfect_crystal": -1.36}]}}}, "second_code": {"method": "Our DFT code repeated the stable states in r²SCAN+rVV10 as single points on VASP's structures and spins, with its own PAW files and its own energies of the elements. It then searched each for a lower electronic state, with the spin free and the atoms held. The structures, the band edges, any change in a larger supercell and any hydrogen-like estimate are taken from the first calculation, so those aren't checked.", "formation_energy_from_the_elements_in_mid_gap": {"VASP_eV": -0.22, "dft_eV": -0.24, "difference_as_percent": -9.5}, "search_by_charge": {"+1": "It found no state more than 0.05 eV lower.", "−1": "It found no state more than 0.05 eV lower."}}}, "HSE06": {"method": {"name": "HSE06 supercell at one k-point, with the atoms relaxed from where r²SCAN+rVV10 left them after a search in PBEsol, and corrected for its size, with r²SCAN+rVV10's changes of energy in a larger supercell of 96 atoms", "program": "Our DFT code, after the semilocal runs in VASP 6.6.1, with our own scripts for the search, the relaxations and the size correction", "known_error": "As it's run here, against 9 measured levels of interstitials (all in Si or Ge), this method was 0.13 eV off on average, or 12% of the gap (28% at worst), where guessing mid-gap is 26% off. Any that it didn't find in the gap (2) count as at its edge. That missed our pass mark, since it lacked over a fifth of the levels. It gave no value for 1 more. The tests of the method as it's run here weren't blind: the calculation, and our rules for which values count, were refined after results on those cases had been seen, though nothing was fitted to them."}, "values": {"host_band_gap_eV": 2.75, "stable_charges": [1], "further_charges_may_be_stable": true, "transition_levels": []}}, "DD-RSH-CAM": {"method": {"name": "DD-RSH-CAM supercell at one k-point, with the atoms relaxed from where r²SCAN+rVV10 left them after a search in PBEsol, and corrected for its size, with r²SCAN+rVV10's changes of energy in a larger supercell of 96 atoms", "program": "Our DFT code, after the semilocal runs in VASP 6.6.1, with our own scripts for the search, the relaxations and the size correction", "known_error": "As it's run here, against 9 measured levels of interstitials (all in Si or Ge), this method was 0.23 eV off on average, or 20% of the gap (54% at worst), and mostly too high, where guessing mid-gap is 26% off. Any that it didn't find in the gap (2) count as at its edge. That missed our pass mark, since it lacked over a fifth of the levels. It gave no value for 1 more. The tests of the method as it's run here weren't blind: the calculation, and our rules for which values count, were refined after results on those cases had been seen, though nothing was fitted to them."}, "values": {"host_band_gap_eV": 3.36, "stable_charges": [1], "further_charges_may_be_stable": true, "transition_levels": []}}}, "formation_energy_from_the_elements_in_mid_gap": {"about": "The guest comes from its element at 0 K, and any atom that it replaces returns to its own, so no compound limits their chemical potentials. The Fermi level is in the middle of HSE06's gap, and each method has its own lowest charge there. The elements have r²SCAN's structures and magnetic orders in each method, but for weak moments and moves worth under 0.05 eV, and any change that r²SCAN found in a larger supercell is added in each. Unless it's noted otherwise, the r²SCAN and rev-vdW-DF2 values are VASP's, shifted by our DFT code's difference from it on single points in r²SCAN. The HSE06 value comes from the same code and supercells as its levels, with no dispersion forces. The rev-vdW-DF2 value comes from single points in VASP on r²SCAN's structures and spins, at each charge within 0.5 eV of the lowest in r²SCAN. HSE06's and rev-vdW-DF2's formation energies haven't been checked against measurements.", "r²SCAN+rVV10": {"program": "VASP, shifted towards our DFT code", "charge": 1, "energy_eV": -0.24}, "HSE06": {"program": "our DFT code", "charge": 1, "energy_eV": 0.09, "by_charge_with_fermi_level_at_valence_band_top_eV": {"+1": -1.28}}, "rev-vdW-DF2": {"program": "VASP, shifted towards our DFT code", "charge": 1, "energy_eV": -0.12}, "agreement": {"on_the_sign": "too near zero to tell", "spread_eV": 0.33, "spread_as_percent_of_the_mean_size": 220}}, "explaining_quantities": {"about": "These are for the first supercell, and the charges that came out stable, except those whose energy is only an estimate. Each functional relaxes from the last one's structure, and stops once it's predicted to gain under 8 meV more (16 in r²SCAN, after its first step), so distances may be a few hundredths of an Å off its own minimum, or still the last one's. One k-point can split bonds that should be equal, by as much as 6% for a soft centre in a narrow gap, and so a splitting of that size doesn't show a real distortion. A guest's move off its site may be false too. Orbitals are Kohn–Sham ones at the supercell's one k-point, which misses the band edges, and count from that functional's own valence-band top with no correction for the cell's charge, so they aren't transition levels. The nearest atoms needn't all be bonded.", "host_band_edges_on_r²SCAN+rVV10's_structure_with_the_mean_potentials_aligned": {"r²SCAN+rVV10": {"valence_band_top_eV": 0.0, "conduction_band_bottom_eV": 2.4}, "HSE06": {"valence_band_top_eV": -0.29, "conduction_band_bottom_eV": 2.46}}, "host_static_permittivity_in_r²SCAN_principal_values": [7.9, 7.9, 7.9], "r²SCAN+rVV10": {"moments_and_shares": "within VASP's atomic spheres", "by_charge": {"+1": {"no_atom_moved_in_this_functional": true, "nearest_atoms_Å": {"Cd": [3.09], "Mg": [3.09, 3.1, 3.1], "Te": [3.23, 3.23, 3.24, 3.24, 3.24, 3.25]}, "largest_move_of_a_host_atom_Å": 0.34, "the_cell's_moment_μB": 0, "highest_filled_orbital": {"eV": -0.34, "percent_on_the_guest": 0}, "lowest_empty_orbital": {"eV": 2.89, "percent_on_the_guest": 2}}, "-1": {"is_settled": false, "nearest_atoms_Å": {"Te": [3.15, 3.22, 3.24, 3.71, 3.72, 3.73], "Cd": [3.31], "Mg": [3.44, 3.45, 3.46]}, "largest_move_of_a_host_atom_Å": 2.19, "the_cell's_moment_μB": 0, "highest_filled_orbital": {"percent_on_the_guest": 1}, "lowest_empty_orbital": {"eV": 3.24, "percent_on_the_guest": 0}}}}, "HSE06": {"moments_and_shares": "Hirshfeld's and Voronoi's, in our DFT code", "by_charge": {"+1": {"nearest_atoms_Å": {"Mg": [3.08, 3.09, 3.09], "Cd": [3.09], "Te": [3.25, 3.25, 3.25, 3.26, 3.26, 3.26]}, "largest_move_of_a_host_atom_Å": 0.34, "the_cell's_moment_μB": 0, "highest_filled_orbital": {"eV": -0.35, "percent_on_the_guest": 0}, "lowest_empty_orbital": {"eV": 3.37, "percent_on_the_guest": 2}}, "-1": {"is_settled": false, "nearest_atoms_Å": {"Te": [3.17, 3.24, 3.26, 3.7, 3.71, 3.72], "Cd": [3.32], "Mg": [3.44, 3.45, 3.45]}, "largest_move_of_a_host_atom_Å": 2.18, "the_cell's_moment_μB": 0, "highest_filled_orbital": {"eV": 1.73, "percent_on_the_guest": 1}, "lowest_empty_orbital": {"eV": 3.69, "percent_on_the_guest": 1}}}}, "DD-RSH-CAM": {"moments_and_shares": "Hirshfeld's and Voronoi's, in our DFT code", "by_charge": {"+1": {"nearest_atoms_Å": {"Mg": [3.08, 3.09, 3.09], "Cd": [3.09], "Te": [3.24, 3.24, 3.25, 3.25, 3.25, 3.25]}, "largest_move_of_a_host_atom_Å": 0.34, "the_cell's_moment_μB": 0, "highest_filled_orbital": {"eV": -0.37, "percent_on_the_guest": 0}, "lowest_empty_orbital": {"eV": 3.99, "percent_on_the_guest": 2}}, "-1": {"is_settled": false, "nearest_atoms_Å": {"Te": [3.16, 3.24, 3.26, 3.69, 3.7, 3.71], "Cd": [3.32], "Mg": [3.43, 3.44, 3.44]}, "largest_move_of_a_host_atom_Å": 2.17, "the_cell's_moment_μB": 0, "highest_filled_orbital": {"eV": 1.91, "percent_on_the_guest": 1}, "lowest_empty_orbital": {"eV": 4.32, "percent_on_the_guest": 1}}}}}, "structure": {"host": {"relaxed_in": "r²SCAN+rVV10", "relaxed_by": "our DFT code", "cell": {"a": 6.458}, "sites": [["Mg", "3c", 0, 0.5, 0.5], ["Cd", "1a", 0, 0, 0], ["Te", "4e", 0.2529, 0.2529, 0.2529]], "starting_structure": "an ordered model of a disordered alloy, made by putting other elements into a structure from the Materials Project or the Crystallography Open Database and relaxing it with the learned potential PET-OMat"}, "defect_in_r²SCAN+rVV10": {"supercell_vectors_Å": [[6.458, -6.458, 6.458], [6.458, -6.458, -6.458], [6.458, 12.917, 0.0]], "the_16_nearest_atoms_from_the_guest_by_charge_Å": {"+1": [["Cd", 1.77, -1.78, -1.8], ["Mg", -1.79, 1.81, -1.76], ["Mg", -1.81, -1.76, 1.8], ["Mg", 1.78, 1.8, 1.8], ["Te", -3.23, 0.02, 0.01], ["Te", -0.04, 0.04, 3.23], ["Te", 0.0, 3.24, 0.02], ["Te", -0.06, -3.24, 0.01], ["Te", 3.24, 0.05, 0.01], ["Te", -0.04, 0.04, -3.25], ["Mg", 1.56, -4.84, 1.61], ["Mg", -1.66, -1.6, -4.82], ["Mg", 1.61, 1.65, -4.82], ["Mg", 4.86, -1.55, 1.61], ["Te", -3.1, 3.09, 3.1], ["Mg", -1.66, -4.84, -1.61]], "-1, not settled": [["Te", 2.99, 0.73, 0.66], ["Te", -0.8, -3.0, 0.87], ["Te", -0.75, 0.89, -3.02], ["Cd", -0.2, -2.28, -2.39], ["Mg", 1.32, 2.27, 2.22], ["Mg", -2.28, -1.19, 2.31], ["Mg", -2.25, 2.32, -1.23], ["Te", -0.55, 0.64, 3.61], ["Te", -3.64, 0.55, 0.51], ["Te", -0.48, 3.66, 0.52], ["Te", 2.79, -2.61, -2.72], ["Mg", -2.11, -4.19, -1.26], ["Mg", -2.16, -1.12, -4.31], ["Mg", 4.41, -1.08, 2.11], ["Mg", 1.13, -4.4, 2.16], ["Mg", 4.37, 2.2, -1.16]]}}}, "notes": {"on all the methods": ["Charges from +1 to −1 were calculated, in a supercell of 48 atoms whose images lie 11.2 Å apart. There, at one mean-value k-point, away from Γ, VASP relaxed 96 defect structures with PBEsol, and then, with r²SCAN+rVV10, the best at each charge that the defect held. A relaxation stops, often at its first step in the second functional, once it is predicted to gain under 4 meV more in the first or 8 meV in the second (16 after its first step), and that gain is counted. One that runs out of steps may have up to 50 meV left. The size correction (after Kumagai and Oba) uses a static permittivity of 7.9. Of the structures in PBEsol, 72 began from random places, at charges of +1, 0 and −1, and two of these came to no usable end. An earlier best structure at each such charge was also relaxed further in PBEsol, towards a tolerance of 0.2 meV. Where PBEsol left other forms near the best there, the lowest few were relaxed in r²SCAN+rVV10 too. Last, four in PBEsol began from the best structure of a nearby charge. That stage found no clearly lower state that is counted.", "At a charge of −1 the defect has more electrons than its kind usually holds. The extra electrons may be trapped on the host's atoms beside it, and no run shows whether they would be lower if trapped far away.", "Only its likeliest places and some random ones were calculated, so a lower one may have been missed.", "A guest that takes a host atom's site, and leaves that atom between the others, can count as this defect too, but the search often misses such forms. The values aren't compared with those of the two as separate defects, which may cost less.", "At a charge of −1 it has pushed one Cd so far that it may have taken that atom's site, and left that atom as the interstitial. The two may then cost less apart.", "Only the nearest neighbours are listed, so longer bonds may be left out.", "Every value leaves out spin–orbit coupling, which in r²SCAN+rVV10 narrows the host's gap by 0.26 eV (11%).", "The host was relaxed with its symmetry kept. On a coarser k-mesh that both codes took, VASP's gap with the supercell's PAW files differs from our DFT code's in HSE06 by −0.081 eV (−3.0%), and in DD-RSH-CAM by −0.085 eV (−2.5%). The conduction-band bottom is set by our DFT code's gap, so depths below it from VASP's cells would change by as much against VASP's own.", "DD-RSH-CAM's share of exact exchange comes from the electronic permittivity in r²SCAN, and wasn't made self-consistent. Fitted to the screening in the random-phase approximation on r²SCAN's bands, its inverse range is 1.11 Å⁻¹.", "The search can still miss a lower structure. In 91 settled defects of a random sample, twelve further random starting structures at each charge that they held lowered the least energy at some Fermi level by over 0.1 eV in 11, in r²SCAN's first supercell. The median of those falls was 0.4 eV (17% of the gap), and the largest 1.9 eV. Counting unstable charges too, 27 of 424 states fell by over 0.1 eV. This record's search had one more round than was tested there, and how often that still misses a structure wasn't measured.", "To scale any error here, 0.1 eV is 3.6% of this crystal's gap in HSE06. The tests and other runs of ours that the methods' notes cite mostly used earlier builds of the programs."], "on r²SCAN+rVV10": ["Aligned by the mean electrostatic potential, HSE06's valence-band top lies 0.29 eV below r²SCAN+rVV10's, and its conduction-band bottom 0.06 eV above r²SCAN+rVV10's, whose gap is 2.40 eV with the supercell's settings. Unless it is said below, a deep level stays put while those edges move, so its depth changes by that edge's shift.", "With r²SCAN+rVV10, VASP also relaxed the states that are stable or nearly so in a larger supercell, of 96 atoms whose images lie 15.8 Å apart, and corrected them likewise. That changed their energies by 0.00 eV at +1, −0.02 eV at 0, −0.01 eV at 0 with the electron trapped and −0.05 eV at −1. The results include those changes, while the structures are the first cell's. Any other charge takes the change of the nearest one that was repeated without a trapped carrier. Counting from the valence-band top, the first cell alone gave (+1/−1) at 2.42 eV. Not all of that is settled.", "At a charge of +1, it has 3 Mg at 3.10 Å, 1 Cd at 3.09 Å and 6 Te at 3.24 Å. At a charge of −1, it has 6 Te at 3.15 to 3.73 Å, 1 Cd at 3.31 Å and 3 Mg at 3.45 Å, and one Cd atom has moved 2.2 Å away from it.", "These energies put the crystal 1 meV per atom above its competing phases of other formulas, which is within the functional's error, so it is taken as level with them, which narrows the chemical potentials' range or fixes them. From its element at 0 K, whatever else that would form, it costs 1.57 eV less.", "The following capture's numbers are only for information, and aren't settled, since the energy of one of its two charges isn't. At a charge of 0 the defect can capture a hole from the valence-band top, which frees 2.42 eV. The atoms then move, by 5.9 amu^½ Å in mass-weighted distance, and give 0.54 eV to phonons, so the emission peaks at 1.87 eV. That relaxation includes its change of +0.06 eV from the first supercell to the larger one in r²SCAN+rVV10. Of the first supercell's 0.48 eV, 0.08 eV is the correction for the cell's size, mostly for the ions' polarisation beyond it. The motion and its forces are only those within the cell. By the forces that set off that motion, the phonons' mean energy is 16 meV, and so the Huang–Rhys factor is 34. That makes the band 0.22 eV wide at half its height in the cold, and 0.40 eV at 300 K. The two states' parabolas cross 1.6 eV up, which is the classical barrier to capture without light. Any error in HSE06's gap passes into these energies. This capture is at the level (+1/0), 2.42 eV above the valence-band top and 0.34 eV below the conduction-band bottom. That isn't among the levels above, since the state at a charge of 0 misses being stable by 0.02 eV where it comes nearest. In that state the electron traps itself. 42% of its orbital is on one Cd, with 44% in all on four Te nearby. The Cd's 4 bonds to Te, of 2.74 to 2.96 Å, lengthen by between 0.07 and 0.27 Å, and its bond to K, of 3.09 Å, shortens by 0.05 Å.", "A charge more negative than 0 would be unusual for this defect, and isn't counted. Whether a charge more negative than +1 is stable isn't known, since that turns on an energy that this method can't give.", "These numbers aren't settled, and are only for information. With the Fermi level at the valence-band top, the formation energy came out at 2.37 eV at a charge of 0 and 4.74 eV at −1. Counted from the valence-band top, the runs put the level (+1/−1) at 2.39 eV.", "With the Fermi level less than 0.04 eV above the valence-band top its energy is below zero, so it would form until it had pushed the Fermi level back.", "HSE06 often makes so wide a gap too narrow, by a few tenths of an eV or, in the widest, by over 2 eV, so levels may lie further from one edge or both than is given, and one just inside the true gap may be missed. The edges' error also passes into the formation energies of charged states, and of those with a shallow or localised carrier.", "The chemical potentials rest on energies at 0 K in r²SCAN+rVV10, by our DFT code, of the elements, the host and any competing phases, each relaxed within its symmetry and searched for lower magnetic states in small cells. Those phases were picked from lists of known and predicted crystals by earlier calculations and learned potentials' estimates, so one may have been missed. Unmeasured cells that seem to be only the host with a little of the guest weren't counted.", "The potentials depend on a compound of which our lists have no measured structure. If it isn't really so stable, the defect would usually cost less."], "on HSE06": ["Our DFT code then relaxed the perfect cell and four of the defect's structures in HSE06, on the same lattice but without dispersion forces. The perfect cell's atoms hardly moved. The valence-band top and the gap of 2.75 eV are HSE06's by our DFT code for the crystal's own cell, whose atoms were relaxed likewise, but on a k-mesh and with its symmetry kept. That hardly changed the gap.", "The study in r²SCAN has these doubts. A charge more negative than 0 would be unusual for this defect, and isn't counted. Whether a charge more negative than +1 is stable isn't known, since that turns on an energy that this method can't give. The hybrid started only from its structures, so a level beside a charge of −1 isn't settled here either.", "At each structure's end our DFT code searched for a lower electronic state, with the net spin free. The atoms were held in that search, so it can miss a state that is lower only once they have moved. For the states that count it found none more than 0.03 eV lower.", "With r²SCAN+rVV10, VASP also relaxed the states that are stable or nearly so in a larger supercell, of 96 atoms whose images lie 15.8 Å apart, and corrected them likewise. That changed their energies by 0.00 eV at +1, −0.01 eV at 0 and −0.05 eV at −1. HSE06 wasn't run in that cell, and its energies at those charges are given the same changes. Any other charge takes the change of the nearest one that was repeated without a trapped carrier. Where its own electron is spread and not trapped, that state takes the change of the one without it.", "As the Fermi level rises through the gap, the defect's charge seems to go from +1 to −1. (+1/−1) isn't settled, and came out 2.41 eV above the valence-band top and 0.35 eV below the conduction-band bottom. It takes more than one electron at once, but there the charge 0 lies 0.07 eV higher, so near that a negative U isn't shown.", "Counting from the valence-band top, the study from r²SCAN+rVV10's energies, in the same gap, has (+1/−1) at 2.39 eV. Not all of that study's levels are settled.", "At a charge of +1, it has 3 Mg at 3.09 Å, 1 Cd at 3.09 Å and 6 Te at 3.25 Å. At a charge of −1, it has 6 Te at 3.17 to 3.72 Å, 1 Cd at 3.32 Å and 3 Mg at 3.45 Å, and one Cd atom has moved 2.2 Å away from it.", "The defect's own relaxation in HSE06 gained 0.00 eV at +1, 0.01 eV at 0 and 0.01 eV at −1.", "The following capture's numbers are only for information, and aren't settled, since one of its two states isn't counted as stable. At a charge of −1 the defect can capture a hole from the valence-band top, which frees 2.33 eV. The atoms then move, by 6.0 amu^½ Å in mass-weighted distance, and give 0.52 eV to phonons, so the emission peaks at 1.81 eV. Of that relaxation, 0.08 eV is the correction for the cell's size, mostly for the ions' polarisation beyond it. The motion and its forces are only those within the cell. By the forces that set off that motion, the phonons' mean energy is 19 meV, and so the Huang–Rhys factor is 27. That makes the band 0.24 eV wide at half its height in the cold, and 0.40 eV at 300 K. The two states' parabolas cross 1.6 eV up, which is the classical barrier to capture without light. Any error in HSE06's gap passes into these energies. This capture is at the level (0/−1), 2.33 eV above the valence-band top and 0.42 eV below the conduction-band bottom. That isn't among the levels above, since the state at a charge of 0 misses being stable by 0.07 eV where it comes nearest. In that state, with one unpaired electron and 36% of the atoms' spin on one Cd, it has 6 Te at 3.13 to 3.65 Å, 3 Mg at 3.30 to 3.37 Å and 1 Cd at 3.39 Å, and one Cd atom has moved 2.0 Å away from it.", "HSE06 often makes so wide a gap too narrow, by a few tenths of an eV or, in the widest, by over 2 eV, so levels may lie further from one edge or both than is given, and one just inside the true gap may be missed."], "on DD-RSH-CAM": ["Our DFT code then relaxed the perfect cell and four of the defect's structures in DD-RSH-CAM, on the same lattice but without dispersion forces. The perfect cell's atoms moved by up to 0.01 Å, which gained 0.00 eV, and the defect's structures were given the same moves beforehand. The valence-band top and the gap of 3.36 eV are DD-RSH-CAM's by our DFT code for the crystal's own cell, whose atoms were relaxed likewise, but on a k-mesh and with its symmetry kept. That narrowed the gap by 0.01 eV. DD-RSH-CAM's share of exact exchange falls from 100% at short range to 18% at long range, which is the inverse of the crystal's electronic permittivity, and is half way between at 0.4 Å.", "The study in r²SCAN has these doubts. A charge more negative than 0 would be unusual for this defect, and isn't counted. Whether a charge more negative than +1 is stable isn't known, since that turns on an energy that this method can't give. The hybrid started only from its structures, so a level beside a charge of −1 isn't settled here either.", "At each structure's end our DFT code searched for a lower electronic state, with the net spin free. The atoms were held in that search, so it can miss a state that is lower only once they have moved. For the states that count it found none more than 0.03 eV lower.", "With r²SCAN+rVV10, VASP also relaxed the states that are stable or nearly so in a larger supercell, of 96 atoms whose images lie 15.8 Å apart, and corrected them likewise. That changed their energies by 0.00 eV at +1, −0.01 eV at 0 and −0.05 eV at −1. DD-RSH-CAM wasn't run in that cell, and its energies at those charges are given the same changes. Any other charge takes the change of the nearest one that was repeated without a trapped carrier. Where its own electron is spread and not trapped, that state takes the change of the one without it.", "As the Fermi level rises through the gap, the defect's charge seems to go from +1 to −1. (+1/−1) isn't settled, and came out 2.81 eV above the valence-band top and 0.55 eV below the conduction-band bottom. It takes more than one electron at once, but there the charge 0 lies 0.06 eV higher, so near that a negative U isn't shown.", "Counting from the valence-band top, the study from r²SCAN+rVV10's energies, in HSE06's gap of 2.8 eV, has (+1/−1) at 2.39 eV. That puts (+1/−1) 0.36 eV below HSE06's conduction-band bottom. Not all of that study's levels are settled.", "At a charge of +1, it has 3 Mg at 3.09 Å, 1 Cd at 3.09 Å and 6 Te at 3.25 Å. At a charge of −1, it has 6 Te at 3.16 to 3.71 Å, 1 Cd at 3.32 Å and 3 Mg at 3.44 Å, and one Cd atom has moved 2.2 Å away from it.", "The defect's own relaxation in DD-RSH-CAM gained 0.00 eV at +1, 0.02 eV at 0 and 0.01 eV at −1.", "The following capture's numbers are only for information, and aren't settled, since one of its two states isn't counted as stable. At a charge of −1 the defect can capture a hole from the valence-band top, which frees 2.75 eV. The atoms then move, by 6.0 amu^½ Å in mass-weighted distance, and give 0.54 eV to phonons, so the emission peaks at 2.20 eV. Of that relaxation, 0.08 eV is the correction for the cell's size, mostly for the ions' polarisation beyond it. The motion and its forces are only those within the cell. By the forces that set off that motion, the phonons' mean energy is 20 meV, and so the Huang–Rhys factor is 28. That makes the band 0.24 eV wide at half its height in the cold, and 0.40 eV at 300 K. The two states' parabolas cross 2.2 eV up, which is the classical barrier to capture without light. Any error in DD-RSH-CAM's gap passes into these energies. This capture is at the level (0/−1), 2.75 eV above the valence-band top and 0.61 eV below the conduction-band bottom. That isn't among the levels above, since the state at a charge of 0 misses being stable by 0.06 eV where it comes nearest. In that state, with one unpaired electron and 36% of the atoms' spin on one Cd, it has 6 Te at 3.12 to 3.65 Å, 3 Mg at 3.29 to 3.37 Å and 1 Cd at 3.39 Å, and one Cd atom has moved 2.0 Å away from it."]}, "run_times": ["HSE06 single point, with a search for lower states, in our DFT code, 2 runs (48 to 49 atoms): 160 to 384 s each on 8 vCPUs (AMD EPYC, Intel Xeon).", "HSE06 relaxation, with a search for lower states, in our DFT code, 5 runs (48 to 49 atoms): 78 to 320 s each on 8 vCPUs (AMD EPYC).", "HSE06 band edges of the host in our DFT code (8 atoms): 6 s on 16 vCPUs (AMD EPYC).", "HSE06 relaxation of the host's own cell in our DFT code (8 atoms): 12 s on 8 vCPUs (Intel Xeon).", "HSE06 band edges of the host in our DFT code (8 atoms): 13 s on 8 vCPUs (Intel Xeon).", "DD-RSH-CAM single point, with a search for lower states, in our DFT code, 2 runs (48 to 49 atoms): 216 to 561 s each on 8 vCPUs (AMD EPYC, Intel Xeon).", "DD-RSH-CAM relaxation, with a search for lower states, in our DFT code, 5 runs (48 to 49 atoms): 153 to 456 s each on 8 vCPUs (AMD EPYC).", "DD-RSH-CAM band edges of the host in our DFT code (8 atoms): 9 s on 16 vCPUs (AMD EPYC).", "DD-RSH-CAM relaxation of the host's own cell in our DFT code (8 atoms): 51 s on 8 vCPUs (Intel Xeon).", "DD-RSH-CAM band edges of the host in our DFT code (8 atoms): 52 s on 8 vCPUs (Intel Xeon).", "HSE06 single point of a reference in our DFT code (1 atoms): 9 s on 8 vCPUs (AMD EPYC).", "r²SCAN+rVV10 single point, with a search for lower states, in our DFT code, 3 runs (48 to 49 atoms): 40 to 113 s each on 8 vCPUs (AMD EPYC, Intel Xeon).", "r²SCAN+rVV10 single point of a reference in our DFT code (1 atoms): 4 s on 8 vCPUs (AMD EPYC).", "G₀W₀ of the host in our DFT code (8 atoms): 9 s on 16 vCPUs (AMD EPYC).", "G₀W₀ of a doped supercell in our DFT code, 2 runs (49 atoms): 156 to 253 s each on 16 vCPUs (AMD EPYC)."]}